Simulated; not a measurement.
{"formula": "RbSbS2", "space_group": "P-1", "property": "electric field gradients and quadrupole couplings", "method": {"name": "r²SCAN+rVV10", "program": "dft", "known_error": "In our tests on 74 crystals, 83 quadrupole couplings of various elements lay typically 10% from the measured ones, and within 25% four times in five, though small ones can be far off."}, "notes": ["The gradients are for atoms at rest. Vzz is the tensor's principal value of largest size. A coupling is the size of eQVzz/h, for the isotope's tabulated quadrupole moment Q (Stone, IAEA, INDC(NDS)-0833, 2021). A site's number counts its element's sites in the structure's order.", "Spin–orbit coupling is left out, which can move the gradients at and beside Sb. In our tests it moved some heavy elements' by next to nothing, and Bi's in Bi₂Se₃ by over half.", "The remaining notes are on the crystal's structure and ground state.", "A measured crystal that otherwise matches it is reported with a distortion to a lower symmetry, which the calculated one lacks.", "The gap in r²SCAN+rVV10 is typically 20 to 30% too narrow, by our tests."], "caution": "Some of these results are doubtful; see the notes after them.", "values": {"sites": {"Rb1": {"Vzz_1e21_V_per_m2": 2.06, "asymmetry": 0.55, "isotope": "87Rb", "quadrupole_coupling_size_MHz": 6.66, "highest_NQR_line_MHz": 3.5}, "Rb2": {"Vzz_1e21_V_per_m2": -2.84, "asymmetry": 0.37, "isotope": "87Rb", "quadrupole_coupling_size_MHz": 9.17, "highest_NQR_line_MHz": 4.69}, "Sb1": {"Vzz_1e21_V_per_m2": -26.9, "asymmetry": 0.59, "Vzz_axis": "at 45° to its shortest bond (to S)", "isotope": "121Sb", "quadrupole_coupling_size_MHz": 353, "highest_NQR_line_MHz": 100}, "Sb2": {"Vzz_1e21_V_per_m2": -28.0, "asymmetry": 0.72, "Vzz_axis": "at 48° to its shortest bond (to S)", "isotope": "121Sb", "quadrupole_coupling_size_MHz": 368, "highest_NQR_line_MHz": 102}, "S1": {"Vzz_1e21_V_per_m2": 12.2, "asymmetry": 0.84, "isotope": "33S", "quadrupole_coupling_size_MHz": 20.5, "highest_NQR_line_MHz": 11.4}, "S2": {"Vzz_1e21_V_per_m2": -12.8, "asymmetry": 0.74, "isotope": "33S", "quadrupole_coupling_size_MHz": 21.6, "highest_NQR_line_MHz": 11.7}, "S3": {"Vzz_1e21_V_per_m2": 13.7, "asymmetry": 0.49, "isotope": "33S", "quadrupole_coupling_size_MHz": 22.9, "highest_NQR_line_MHz": 11.9}, "S4": {"Vzz_1e21_V_per_m2": 12.0, "asymmetry": 0.92, "isotope": "33S", "quadrupole_coupling_size_MHz": 20.2, "highest_NQR_line_MHz": 11.4}}}, "structure": {"cell": {"a": 6.449, "b": 6.466, "c": 12.098, "alpha": 101.12, "beta": 99.45, "gamma": 103.98}, "sites": [["Rb", "2i", 0.1703, 0.436, 0.3467], ["Rb", "2i", 0.2116, 0.8905, 0.078], ["Sb", "2i", 0.2848, 0.9875, 0.5871], ["Sb", "2i", 0.3054, 0.4164, 0.8462], ["S", "2i", 0.2614, 0.0236, 0.8179], ["S", "2i", 0.2918, 0.3752, 0.6239], ["S", "2i", 0.3053, 0.4224, 0.0921], ["S", "2i", 0.328, 0.983, 0.3666]], "relaxed_in": "r²SCAN+rVV10", "starting_structure": "a measured one from the Crystallography Open Database"}, "ground_state": {"method": "r²SCAN+rVV10", "program": "dft", "energy_above_hull_meV_per_atom": 0, "magnetic_order": "none"}, "notes_on_the_results": {"notes": ["By Löwdin's projections, Sb1's p orbital along the axis of Vzz holds 1.01 electrons, and the two across it 0.75 each on average; Sb2's p orbital along the axis of Vzz holds 1.04 electrons, and the two across it 0.75 each on average. These counts move charge from anions to cations, so they compare only between sites with like neighbours, and to about 0.03 electron. In our tests such counts followed large changes of a gradient, but not always those of about 10%.", "Where the asymmetry is near 1, Vzz's sign and axis say little.", "The remaining notes are on the crystal's structure and ground state.", "The crystal's relaxation began in space group P1 with 16 atoms in the primitive cell, and ended within 0.03 Å of the higher symmetry of space group P-1.", "Only estimates put some other structures of this formula higher, so one may still be lower. They rest partly on a stored DFT result in the DFT code's r²SCAN, shifted by a fit to the scale of the DFT code's r²SCAN+rVV10, and partly on a structure that a learned potential relaxed, and DFT didn't."]}, "run_times": {"this_property": ["r²SCAN+rVV10 single point with electric field gradients (16 atoms, 100 k-points): 31 s on 16 vCPUs (AMD EPYC).", "r²SCAN+rVV10 single point (16 atoms, 100 k-points): 43 s on 16 vCPUs (AMD EPYC).", "Together these used 20 vCPU-minutes."]}}